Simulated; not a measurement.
{"property": "core-level binding energies and their shifts (XPS)", "surface": "bare Ta(110)", "species": "What this step leaves on the surface.", "step": "Dissociative adsorption, on bare Ta(110): HfCl₄ dissociates at its bond to Cl", "equation": "HfCl₄ → HfCl₃* + Cl*", "notation": "A star marks what is bound to the surface.", "molecules": ["HfCl₄, hafnium tetrachloride"], "structure_from": "r²SCAN+rVV10 in our DFT code relaxed it, after a search with a learned potential. In that functional the step's energy is -3.66 eV, where a negative one is downhill. That doesn't show that the step occurs, and the product may have lower forms.", "series": ["Core levels after a step on several surfaces: HfCl₄ dissociates at its bond to Cl, changing the surface", "Core levels after a step on bare Ta(110): MCl₄ dissociates at its bond to Cl, changing the central atom M", "Core levels after a step on bare Ta(110): HfL₄ dissociates at its bond to L, changing the ligand L"], "slab": "The slab was cut from the bulk crystal, with 4 atomic layers. The lowest 2 are held at the bulk's places. Here its cell has 64 Ta, Hf and 4 Cl in all, on 1.23 nm², which makes 0.81 of the added species per nm².", "definition": "A binding energy is the energy that takes one electron out of that atom's core shell, with the other electrons relaxed and the nuclei held, as in the main line of an X-ray photoelectron spectrum (XPS). It counts from the Fermi level. For a shift from a gas, the clean face's work function is added. A shift is this line less the other, so that a positive one is a higher binding energy. Its initial-state part is the change in the depth of the shell's Kohn–Sham level without a hole, and its final-state part is the rest, which is negative where the hole is better screened. Satellites, multiplets and vibrations are left out.", "method": "Plane-wave PAW DFT in VASP 6.6.1, in r²SCAN, RPBE and PBEsol, all on that one structure, with a cutoff of 450 eV, real-space projectors, Gaussian smearing of 0.15 eV, a shifted 3×3 mesh, and the Coulomb kernel cut off across the vacuum. The PAW files are Ta_pv, Hf_sv_GW and Cl_GW. Each energy is the difference of two self-consistent total energies, with and without the hole (ΔSCF). The hole is spherical and has no spin, and the rest of the core is frozen. The runs have no spin. The electron goes to the Fermi level. Our own classical correction, for a charge and its mirror image with the calculated dipole, takes out the repulsion of the hole's periodic images. Charges are Bader's, from critic2, and count the hole's own. They're only a rough guide to a shift, since a hole makes its atom's basin swell, and the border between two atoms of one element moves easily. So a species' gain of Bader electrons overstates what the hole draws from the slab, most of all where its atom is bonded to the surface. A bond here is a distance within about 0.4 Å of the sum of two covalent radii.", "scale": "The calculation gives only differences, so each functional is made to match one measured line of each element, which no shift depends on: Hf 4f7/2 at 14.2 eV from the Fermi level in hafnium (as given by the X-Ray Data Booklet); Cl 2p3/2 at 207.39 eV in HCl gas (as given by Beach, 1985); Ta 4f7/2 at 21.6 eV from the Fermi level in tantalum (as given by the X-Ray Data Booklet).", "known_errors": "Our lab check was on faces of metals, clean and with atoms or small molecules. r²SCAN missed 19 measured shifts of the substrate's own top atoms by 0.07 eV on average, or 20% of their mean size (RPBE by 0.06 eV and PBEsol by 0.06 eV), and by 0.1 at most, and had the right sign in 15 of the 15 of 0.2 eV or more. It missed 34 binding energies by 0.20 eV on average, or 0.05% (RPBE by 0.26 eV and PBEsol by 0.27 eV), and by 0.7 at most. In a change of those from one species or surface to another it missed by 0.29 eV, or 23% of the changes' mean size. That met our own marks. It had no case like this one, with such a species on this sort of substrate, so these values' errors may be larger. A transition metal's own line in a compound is less sure: r²SCAN missed 6 measured shifts of Ti, Cr, Fe and Co between gases by 0.45 eV on average, or 18% (HSE06 by 0.30 eV). The scale of Hf is set in a metallic crystal, and carries over to other materials less well. On such scales r²SCAN's binding energies of gases were off from measurements by -0.1 to +0.1 eV for Sn, -1.2 to -0.3 eV for Ti, -1.1 to -0.3 eV for Cr, +0.3 to +0.4 eV for Fe and +0.2 to +0.9 eV for Co (at most 0.3%), and no other element was tested. A distance between such a line and another element's has that error too, and shifts between like compounds should be surer. On the molecules by which we chose the PAW files, r²SCAN's shifts differed on average from those of all-electron PySCF, whose whole core relaxes, by 0.04 eV for Hf (2%; 3 molecules; 0.25 eV in the final-state part alone), 0.09 eV for Cl (3%; 7 molecules; 0.03 eV in the final-state part alone) and 0.19 eV for Ta (6%; 3 molecules; 0.07 eV in the final-state part alone). In tests on Al, Cu or Ru, a line moved by 0.02 eV on average and 0.07 at most with the holes twice as far apart, at the same coverage (6 holes, in PBEsol); by 0.01 eV on average and 0.02 at most with a finer k-mesh (6 holes, in PBEsol); by 0.04 eV on average and 0.14 at most with a cutoff of 600 eV and exact projectors (6 holes, in r²SCAN). At the top of a tall species the holes' distance moved one by 0.11 eV. No thicker slab of a metal was tested. No shift of a surface species from a free molecule was checked against measurements, and such a one also has the error of the face's vacuum level. The lines are for this coverage, and include the field of the species in the other cells. In three PBEsol tests outside metals, a quarter of the coverage moved a line by 0.14 to 0.37 eV, or 14 to 27% of the species' change to the vacuum level. A line also depends on its structure: bonds 0.02 Å shorter moved one molecule's Hf 4f by 0.22 eV.", "substrate": {"about": "Its own lines are of a hole in a supercell of 64 atoms of the bulk crystal, at the slab's calculated lattice. The scales' crystals have lattices of their own, so even a pure metal's line can differ a little from the one that sets its scale.", "binding_energy_eV": {"Ta 4f7/2": {"r²SCAN": 21.57, "RPBE": 21.57, "PBEsol": 21.57}}, "clean_face's_work_function_eV": {"r²SCAN": 4.89, "RPBE": 4.66, "PBEsol": 4.88}, "work_function_with_the_species_in_r²SCAN_eV": 4.54}, "lines": [{"line": "Hf 4f7/2", "atom": "Hf1", "which_is": "Hf in Cl3Hf, bonded to 3 Cl, and to 3 Ta of the surface", "atoms_like_it_with_itself": 1, "bond_lengths_ang": {"Cl": [2.33, 2.58, 2.59], "surface Ta": [2.88, 2.89, 3.03]}, "height_over_the_clean_face's_outermost_heavy_atom_ang": 2.3, "binding_energy_eV": {"r²SCAN": 15.07, "RPBE": 15.01, "PBEsol": 14.98}, "shifts": [{"from": "free HfCl4's Hf bonded to 4 Cl", "eV": {"r²SCAN": -4.31, "RPBE": -4.24, "PBEsol": -4.03}, "initial-state_part_in_r²SCAN_eV": -0.72, "final-state_part_in_r²SCAN_eV": -3.59}], "in_r²SCAN": {"bader_charge_without_and_with_the_hole_e": [1.3, 0.81], "species'_gain_of_bader_electrons_with_the_hole": 1.38, "correction_for_the_hole's_images_already_included_eV": 0.0}}, {"line": "Cl 2p3/2", "atom": "Cl2", "which_is": "Cl, bonded to 3 Ta of the surface", "atoms_like_it_with_itself": 1, "bond_lengths_ang": {"surface Ta": [2.52, 2.52, 2.75]}, "height_over_the_clean_face's_outermost_heavy_atom_ang": 1.8, "binding_energy_eV": {"r²SCAN": 199.73, "RPBE": 199.74, "PBEsol": 199.76}, "shifts": [{"from": "free HfCl4's Cl bonded to Hf", "eV": {"r²SCAN": -1.51, "RPBE": -1.63, "PBEsol": -1.49}, "initial-state_part_in_r²SCAN_eV": 1.36, "final-state_part_in_r²SCAN_eV": -2.87}], "in_r²SCAN": {"bader_charge_without_and_with_the_hole_e": [-0.72, -0.17], "species'_gain_of_bader_electrons_with_the_hole": 0.5, "correction_for_the_hole's_images_already_included_eV": 0.0}}, {"line": "Cl 2p3/2", "atom": "Cl3", "which_is": "Cl in Cl3Hf, bonded to Hf, and to 3 Ta of the surface", "atoms_like_it_with_itself": 2, "bond_lengths_ang": {"Hf": [2.58], "surface Ta": [2.65, 2.69, 2.69]}, "height_over_the_clean_face's_outermost_heavy_atom_ang": 2.0, "binding_energy_eV": {"r²SCAN": 200.29, "RPBE": 200.27, "PBEsol": 200.28}, "shifts": [{"from": "free HfCl4's Cl bonded to Hf", "eV": {"r²SCAN": -0.95, "RPBE": -1.09, "PBEsol": -0.97}, "initial-state_part_in_r²SCAN_eV": 1.92, "final-state_part_in_r²SCAN_eV": -2.87}], "in_r²SCAN": {"bader_charge_without_and_with_the_hole_e": [-0.78, -0.23], "species'_gain_of_bader_electrons_with_the_hole": 0.61, "correction_for_the_hole's_images_already_included_eV": 0.0}}, {"line": "Cl 2p3/2", "atom": "Cl4", "which_is": "Cl in Cl3Hf, bonded to Hf", "atoms_like_it_with_itself": 1, "bond_lengths_ang": {"Hf": [2.33]}, "height_over_the_clean_face's_outermost_heavy_atom_ang": 4.1, "doubt": "The hole draws much of an electron from the slab, although it lies over 4 Å above the surface. That state may be weak in a spectrum, whose main line would then lie higher.", "binding_energy_eV": {"r²SCAN": 198.88, "RPBE": 198.9, "PBEsol": 198.88}, "shifts": [{"from": "free HfCl4's Cl bonded to Hf", "eV": {"r²SCAN": -2.35, "RPBE": -2.46, "PBEsol": -2.38}, "initial-state_part_in_r²SCAN_eV": -0.21, "final-state_part_in_r²SCAN_eV": -2.14}], "in_r²SCAN": {"bader_charge_without_and_with_the_hole_e": [-0.65, 0.0], "species'_gain_of_bader_electrons_with_the_hole": 0.84, "correction_for_the_hole's_images_already_included_eV": -0.07}}, {"line": "Ta 4f7/2", "atom": "Ta5", "which_is": "surface Ta bonded to 10 Ta, and to Cl and Hf of the species", "atoms_like_it_with_itself": 2, "bond_lengths_ang": {"Ta": "2.75 to 3.40", "species Cl": [2.69], "species Hf": [2.88]}, "height_over_the_clean_face's_outermost_heavy_atom_ang": 0.0, "binding_energy_eV": {"r²SCAN": 21.75, "RPBE": 21.74, "PBEsol": 21.75}, "shifts": [{"from": "the substrate's own line", "eV": {"r²SCAN": 0.18, "RPBE": 0.18, "PBEsol": 0.19}, "initial-state_part_in_r²SCAN_eV": 0.2, "final-state_part_in_r²SCAN_eV": -0.02}], "in_r²SCAN": {"bader_charge_without_and_with_the_hole_e": [-0.02, -0.77], "correction_for_the_hole's_images_already_included_eV": 0.0}}, {"line": "Ta 4f7/2", "atom": "Ta6", "which_is": "surface Ta bonded to 10 Ta, and to Cl and Hf of the species", "atoms_like_it_with_itself": 1, "bond_lengths_ang": {"Ta": "2.80 to 3.30", "species Cl": [2.75], "species Hf": [3.03]}, "height_over_the_clean_face's_outermost_heavy_atom_ang": 0.1, "binding_energy_eV": {"r²SCAN": 22.08, "RPBE": 22.04, "PBEsol": 22.04}, "shifts": [{"from": "the substrate's own line", "eV": {"r²SCAN": 0.51, "RPBE": 0.47, "PBEsol": 0.47}, "initial-state_part_in_r²SCAN_eV": 0.58, "final-state_part_in_r²SCAN_eV": -0.07}], "in_r²SCAN": {"bader_charge_without_and_with_the_hole_e": [0.15, -0.62], "correction_for_the_hole's_images_already_included_eV": 0.0}}, {"line": "Ta 4f7/2", "atom": "Ta7", "which_is": "surface Ta bonded to 10 Ta, and to 2 Cl of the species", "atoms_like_it_with_itself": 1, "bond_lengths_ang": {"Ta": "2.83 to 3.36", "species Cl": [2.65, 2.66]}, "height_over_the_clean_face's_outermost_heavy_atom_ang": 0.1, "binding_energy_eV": {"r²SCAN": 22.31, "RPBE": 22.26, "PBEsol": 22.26}, "shifts": [{"from": "the substrate's own line", "eV": {"r²SCAN": 0.74, "RPBE": 0.69, "PBEsol": 0.7}, "initial-state_part_in_r²SCAN_eV": 0.87, "final-state_part_in_r²SCAN_eV": -0.13}], "in_r²SCAN": {"bader_charge_without_and_with_the_hole_e": [0.18, -0.49], "correction_for_the_hole's_images_already_included_eV": 0.0}}, {"line": "Ta 4f7/2", "atom": "Ta8", "which_is": "surface Ta bonded to 10 Ta, and to Cl of the species", "atoms_like_it_with_itself": 4, "bond_lengths_ang": {"Ta": "2.72 to 3.49", "species Cl": [2.52]}, "height_over_the_clean_face's_outermost_heavy_atom_ang": 0.0, "binding_energy_eV": {"r²SCAN": 22.03, "RPBE": 22.0, "PBEsol": 22.0}, "shifts": [{"from": "the substrate's own line", "eV": {"r²SCAN": 0.47, "RPBE": 0.43, "PBEsol": 0.44}, "initial-state_part_in_r²SCAN_eV": 0.55, "final-state_part_in_r²SCAN_eV": -0.08}], "in_r²SCAN": {"bader_charge_without_and_with_the_hole_e": [0.07, -0.62], "correction_for_the_hole's_images_already_included_eV": 0.0}}], "agreement_of_the_functionals": {"shifts_whose_sign_they_agree_on": 8, "shifts_whose_sign_they_disagree_on": 0, "their_mean_span": "0.10 eV, or 7% of the shifts' mean size"}, "clean_face's_top_atoms'_binding_energies_in_r²SCAN_eV": ["Ta bonded to 10 Ta, 0.0 Å deep: 21.91", "Ta bonded to 14 Ta, 2.2 Å deep: 21.58"], "structure": {"about": "In Å, with z along the outward normal. The atoms with lines are numbered, and the rest of the species and the slab's nearest atoms follow.", "cell_ang": [[11.41, 0.0, 0.0], [-3.803, 10.757, 0.0], [0.0, 0.0, 22.0]], "atoms": ["Hf1 0.00 0.00 0.00", "Cl2 3.40 -2.41 -0.50", "Cl3 -0.64 2.48 -0.30", "Cl4 1.21 -0.82 1.81", "Ta5 0.83 1.49 -2.33", "Ta6 1.66 -1.18 -2.24", "Ta7 -2.19 1.55 -2.23", "Ta8 2.62 -3.99 -2.29", "Cl -2.56 -0.25 -0.30", "Ta 4.63 -1.14 -2.29", "Ta -1.13 -1.29 -2.33", "Ta -0.20 4.23 -2.31", "Ta -4.05 -1.23 -2.31", "Ta 1.70 2.83 -4.56", "Ta 3.59 1.49 -2.31", "Ta 1.69 -5.25 -4.59", "Ta -0.21 0.14 -4.56", "Ta -1.18 2.84 -4.54", "Ta -0.21 -3.89 -2.32", "Ta 0.75 -2.56 -4.55", "Ta 3.60 -2.55 -4.54", "Ta 2.66 0.13 -4.56", "Ta -3.08 0.15 -4.54", "Ta -5.04 1.52 -2.33", "Ta -3.12 4.24 -2.33", "Ta 5.53 -3.92 -2.32", "Ta -4.02 2.83 -4.55", "Ta 4.55 -5.23 -4.57", "Ta 2.69 4.18 -2.33"]}, "run_times": ["the ground state of a slab in VASP, in PBEsol and then RPBE and then r²SCAN (69 atoms): 2,701 s on 16 vCPUs (AMD EPYC).", "a core hole of a slab in VASP, in PBEsol and then RPBE and then r²SCAN, 8 runs (69 atoms): 2,554 to 3,757 s each on 16 vCPUs (AMD EPYC, Intel Xeon)."]}